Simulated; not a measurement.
{"material": "amorphous Al₀.₈Si₀.₂O₁.₁₆N₀.₂₉ on GaN", "family": "amorphous insulators on GaN and silicon carbide", "design": {"channel": "GaN", "host": "Al", "guest": "Si", "share": 0.2, "nitrogen": 0.2}, "what": "one cell of amorphous Al₀.₈Si₀.₂O₁.₁₆N₀.₂₉", "formula": "Al41N15O59Si10", "method": "Quenched from the melt with the learned potential PET-MAD, which also gave the vibrations, and relaxed with its cell in r²SCAN (our DFT code). The gap with vibrations is from one snapshot, so its difference from the gap at rest is noisy. A gap is at Γ. It passes over one filled level for every 20 anions, and up to as many empty ones that are spread over fewer than ten atoms. The optical permittivity is from r²SCAN in VASP.", "check_against_measurements": {"summary": "Barriers for holes were compared with 18 photoemission values from three groups, mostly of simple oxides on GaN. A change of insulator within one group's values was 0.63 eV off, against 1.03 eV for predicting no change, but among the metal oxides alone it was hardly better than predicting no change. Barriers for electrons failed the same check (1.6 eV off, no better than no change), and oxynitrides, the interface's own dipole and the other properties are unchecked.", "properties": {"barrier for holes": {"bar": "missed, with an error in a change of 0.63 eV, where 0.5 was allowed and predicting no change gives 1.03", "least_change_taken_as_resolved": "0.65 eV"}}, "failed": {"barrier for electrons": "an error in a change of 1.63 eV, against a bar of 0.50 and 1.60 for predicting no change"}}, "known_limit": "Against 12 measured cases on GaN and SiC, ten of this method's conduction edges were within about 0.8 eV, as often high as low. MgO's was about 3 eV too low, and that of an oxide of Al and Ti 1.5 eV too high. So a change in the barrier for electrons between insulators was no better than predicting none.", "caveats": ["By our own rule, a cell is partly crystallised if its cations' strongest Bragg peak is over half a perfect crystal's. Glassy ones have 0.15 to 0.4 of it, and some lie between.", "The hybrid's gaps of these glasses can miss those of real films by about 2 eV either way. Silica's is 9.9 eV against a measured 8.9 (Afanas'ev and Stesmans, 2000), and MgO's barriers on GaN are 2.3 eV for holes and 0.1 for electrons, against a measured 1.2 and 2.8 (Supardan and colleagues, 2019)."], "quench_ps": 13.8, "partly_crystallised": false, "gap_ev": {"r2scan": 4.035, "hse06": 4.962, "dielectric_dependent_pbe0": 6.889, "dielectric_dependent_pbe0_with_vibrations": 6.817}, "cations": {"Al": {"anions_around": 4.244, "median_bond_angstrom": 1.822}, "Si": {"anions_around": 4.0, "median_bond_angstrom": 1.654}}, "largest_force_left_ev_angstrom": 0.024, "structure_from_learned_potential": {"lattice_angstrom": [[11.872, 0.0, 0.0], [0.0, 11.872, 0.0], [0.0, 0.0, 11.872]], "sites_fractional": [["Al", 0.549, 0.2092, 0.0906], ["O", 0.7172, 0.3099, 0.3803], ["O", 0.9153, 0.8454, 0.2849], ["O", 0.1069, 0.9773, 0.6387], ["Al", 0.7176, 0.1078, 0.9054], ["N", 0.1204, 0.2193, 0.2925], ["O", 0.36, 0.1794, 0.6388], ["Al", 0.4374, 0.8612, 0.215], ["Si", 0.7981, 0.1728, 0.7163], ["Si", 0.8981, 0.9408, 0.3838], ["Al", 0.8173, 0.7022, 0.9906], ["O", 0.0619, 0.9428, 0.8751], ["O", 0.5383, 0.9668, 0.3011], ["Al", 0.1115, 0.2058, 0.842], ["N", 0.4754, 0.5659, 0.0769], ["Al", 0.0241, 0.0901, 0.2454], ["O", 0.2066, 0.1077, 0.777], ["N", 0.4747, 0.8421, 0.0576], ["O", 0.8376, 0.0722, 0.9992], ["O", 0.6691, 0.2147, 0.0038], ["N", 0.8892, 0.611, 0.0986], ["Al", 0.3374, 0.2307, 0.7761], ["O", 0.3925, 0.588, 0.6568], ["Si", 0.6734, 0.9233, 0.3008], ["O", 0.519, 0.1963, 0.4421], ["Al", 0.7438, 0.3369, 0.948], ["O", 0.6991, 0.0894, 0.7569], ["O", 0.708, 0.9086, 0.1721], ["Al", 0.4535, 0.6289, 0.5331], ["O", 0.3942, 0.5723, 0.4142], ["Al", 0.1995, 0.3397, 0.2093], ["Al", 0.9237, 0.1912, 0.0302], ["O", 0.7007, 0.5194, 0.6858], ["Al", 0.4319, 0.28, 0.558], ["Al", 0.0596, 0.1802, 0.4371], ["O", 0.0493, 0.4758, 0.9475], ["Al", 0.3561, 0.8617, 0.6432], ["Al", 0.8211, 0.8137, 0.6274], ["O", 0.056, 0.1462, 0.9664], ["O", 0.2192, 0.3012, 0.8831], ["Al", 0.5412, 0.7061, 0.0977], ["Al", 0.9773, 0.3079, 0.2653], ["Al", 0.8186, 0.5911, 0.751], ["O", 0.3004, 0.7085, 0.9464], ["O", 0.6567, 0.9744, 0.9591], ["Al", 0.2323, 0.1231, 0.2136], ["O", 0.5707, 0.2022, 0.2446], ["Al", 0.7794, 0.942, 0.0479], ["O", 0.3453, 0.3591, 0.4707], ["Al", 0.7693, 0.4545, 0.3292], ["O", 0.4419, 0.9578, 0.882], ["O", 0.2563, 0.233, 0.1118], ["N", 0.2883, 0.455, 0.0258], ["O", 0.7682, 0.9959, 0.3662], ["Si", 0.1934, 0.882, 0.157], ["O", 0.2409, 0.5474, 0.8109], ["Al", 0.9562, 0.4663, 0.099], ["O", 0.0686, 0.402, 0.1772], ["Al", 0.6112, 0.6675, 0.3389], ["O", 0.061, 0.7186, 0.8381], ["O", 0.9015, 0.1131, 0.6533], ["O", 0.3426, 0.1169, 0.3016], ["Al", 0.82, 0.3202, 0.4961], ["O", 0.6903, 0.4548, 0.0329], ["Al", 0.9596, 0.8227, 0.8623], ["N", 0.1228, 0.0166, 0.1558], ["Al", 0.6499, 0.3811, 0.7033], ["Al", 0.7376, 0.5631, 0.1268], ["O", 0.9068, 0.8801, 0.7293], ["O", 0.3499, 0.3723, 0.7224], ["O", 0.4512, 0.5203, 0.8611], ["O", 0.8981, 0.8928, 0.518], ["N", 0.8876, 0.8369, 0.0167], ["O", 0.8051, 0.4704, 0.4765], ["O", 0.4519, 0.7831, 0.5611], ["N", 0.2957, 0.8756, 0.2453], ["O", 0.0973, 0.7864, 0.1414], ["N", 0.6933, 0.5656, 0.2694], ["O", 0.6832, 0.851, 0.6235], ["O", 0.2337, 0.9176, 0.0132], ["O", 0.3193, 0.9775, 0.5739], ["Si", 0.3957, 0.4514, 0.1286], ["Al", 0.1669, 0.9503, 0.7688], ["N", 0.3227, 0.4272, 0.249], ["Si", 0.365, 0.5003, 0.7516], ["Al", 0.3639, 0.5815, 0.9718], ["Al", 0.5517, 0.4476, 0.967], ["O", 0.9307, 0.186, 0.1788], ["O", 0.5482, 0.3509, 0.6089], ["O", 0.497, 0.072, 0.077], ["Si", 0.52, 0.9654, 0.9936], ["Si", 0.9577, 0.3947, 0.8788], ["O", 0.6316, 0.3773, 0.8505], ["O", 0.5176, 0.7344, 0.244], ["O", 0.8116, 0.2306, 0.8424], ["O", 0.5229, 0.4034, 0.3476], ["O", 0.0209, 0.3087, 0.7953], ["O", 0.6597, 0.8118, 0.3831], ["O", 0.8735, 0.4709, 0.808], ["O", 0.4115, 0.2091, 0.8966], ["O", 0.9443, 0.2847, 0.4217], ["Al", 0.1871, 0.4452, 0.9153], ["Al", 0.9529, 0.7712, 0.1545], ["O", 0.8339, 0.6649, 0.6171], ["N", 0.8949, 0.3445, 0.001], ["Al", 0.235, 0.0915, 0.6057], ["N", 0.4735, 0.3431, 0.0666], ["Al", 0.1102, 0.0076, 0.0001], ["O", 0.6798, 0.6834, 0.0489], ["Al", 0.5997, 0.7941, 0.5255], ["Al", 0.3373, 0.2867, 0.9961], ["Al", 0.7289, 0.5754, 0.5515], ["Al", 0.4786, 0.1018, 0.3257], ["N", 0.2737, 0.8349, 0.7718], ["N", 0.6041, 0.6394, 0.4942], ["O", 0.7667, 0.285, 0.6338], ["O", 0.827, 0.7009, 0.8455], ["O", 0.8718, 0.4116, 0.2333], ["Al", 0.3479, 0.854, 0.9352], ["N", 0.9909, 0.0466, 0.3861], ["Si", 0.3886, 0.4426, 0.3749], ["O", 0.1422, 0.1858, 0.5509], ["Al", 0.2024, 0.7046, 0.8288], ["Al", 0.9629, 0.9817, 0.629], ["Si", 0.5846, 0.2844, 0.3567]]}, "structure_after_r2scan": {"lattice_angstrom": [[12.072, 0.002, 0.287], [0.002, 11.764, -0.208], [0.287, -0.208, 11.728]], "sites_fractional": [["Al", 0.5453, 0.2076, 0.0886], ["O", 0.7103, 0.309, 0.3765], ["O", 0.9099, 0.8478, 0.2826], ["O", 0.1068, 0.9758, 0.6358], ["Al", 0.7209, 0.1031, 0.9044], ["N", 0.1158, 0.2236, 0.2956], ["O", 0.3549, 0.1782, 0.6294], ["Al", 0.4353, 0.8602, 0.2168], ["Si", 0.7966, 0.1713, 0.711], ["Si", 0.8912, 0.9438, 0.3862], ["Al", 0.8218, 0.702, 0.9914], ["O", 0.0648, 0.9417, 0.8777], ["O", 0.5344, 0.9696, 0.3059], ["Al", 0.1129, 0.2043, 0.845], ["N", 0.4743, 0.5653, 0.0749], ["Al", 0.0214, 0.0921, 0.2481], ["O", 0.2076, 0.1048, 0.7747], ["N", 0.4784, 0.8387, 0.0571], ["O", 0.8368, 0.0735, 0.997], ["O", 0.6679, 0.2136, 0.0023], ["N", 0.8888, 0.6125, 0.0987], ["Al", 0.3316, 0.2236, 0.7728], ["O", 0.3915, 0.588, 0.6587], ["Si", 0.6684, 0.9274, 0.307], ["O", 0.5112, 0.2014, 0.4429], ["Al", 0.7441, 0.3344, 0.9457], ["O", 0.7013, 0.0855, 0.7551], ["O", 0.7085, 0.9144, 0.1762], ["Al", 0.4595, 0.6319, 0.5378], ["O", 0.4053, 0.5817, 0.4127], ["Al", 0.1962, 0.345, 0.2132], ["Al", 0.9224, 0.1911, 0.0331], ["O", 0.7058, 0.5187, 0.6917], ["Al", 0.4248, 0.2952, 0.5681], ["Al", 0.0513, 0.1843, 0.4427], ["O", 0.0493, 0.4725, 0.9518], ["Al", 0.359, 0.8672, 0.6434], ["Al", 0.8252, 0.8119, 0.6337], ["O", 0.0573, 0.1461, 0.9712], ["O", 0.2202, 0.3003, 0.8821], ["Al", 0.544, 0.7046, 0.0965], ["Al", 0.9777, 0.3112, 0.2686], ["Al", 0.8261, 0.5865, 0.7495], ["O", 0.305, 0.7084, 0.9403], ["O", 0.6629, 0.9681, 0.9585], ["Al", 0.2297, 0.1269, 0.2159], ["O", 0.5668, 0.2004, 0.2414], ["Al", 0.781, 0.9428, 0.0487], ["O", 0.3455, 0.3731, 0.4785], ["Al", 0.7637, 0.4557, 0.3281], ["O", 0.4564, 0.9438, 0.8738], ["O", 0.2543, 0.2352, 0.1122], ["N", 0.2889, 0.4565, 0.0281], ["O", 0.7619, 0.9978, 0.3757], ["Si", 0.1946, 0.8812, 0.1551], ["O", 0.2428, 0.5415, 0.8134], ["Al", 0.9559, 0.4665, 0.1025], ["O", 0.0684, 0.405, 0.1785], ["Al", 0.6056, 0.6686, 0.3416], ["O", 0.0674, 0.7165, 0.8344], ["O", 0.9014, 0.1128, 0.6442], ["O", 0.3392, 0.1192, 0.2984], ["Al", 0.8093, 0.3195, 0.4912], ["O", 0.6881, 0.4537, 0.0325], ["Al", 0.9645, 0.8209, 0.8611], ["N", 0.1251, 0.0171, 0.1591], ["Al", 0.6468, 0.3815, 0.7022], ["Al", 0.7382, 0.5636, 0.1253], ["O", 0.9133, 0.8805, 0.7305], ["O", 0.3555, 0.3666, 0.7153], ["O", 0.4518, 0.5154, 0.8577], ["O", 0.895, 0.8909, 0.5181], ["N", 0.8915, 0.8378, 0.0175], ["O", 0.7986, 0.4695, 0.4747], ["O", 0.4604, 0.787, 0.5688], ["N", 0.2931, 0.8703, 0.2415], ["O", 0.0971, 0.7875, 0.1361], ["N", 0.69, 0.565, 0.2693], ["O", 0.6888, 0.8458, 0.6364], ["O", 0.2382, 0.9202, 0.0102], ["O", 0.316, 0.9725, 0.5665], ["Si", 0.3923, 0.4529, 0.1296], ["Al", 0.1655, 0.948, 0.7639], ["N", 0.3187, 0.4323, 0.2543], ["Si", 0.3674, 0.4971, 0.7514], ["Al", 0.3659, 0.5827, 0.9728], ["Al", 0.5523, 0.4451, 0.9687], ["O", 0.9314, 0.1863, 0.1822], ["O", 0.5488, 0.3609, 0.6054], ["O", 0.4955, 0.0701, 0.0693], ["Si", 0.5256, 0.9574, 0.9894], ["Si", 0.9595, 0.3924, 0.8794], ["O", 0.6322, 0.3723, 0.8502], ["O", 0.5189, 0.7364, 0.2457], ["O", 0.8131, 0.2312, 0.8376], ["O", 0.519, 0.4038, 0.3413], ["O", 0.0257, 0.303, 0.7948], ["O", 0.6531, 0.8157, 0.3877], ["O", 0.881, 0.469, 0.8081], ["O", 0.4069, 0.2035, 0.8887], ["O", 0.9385, 0.2876, 0.4245], ["Al", 0.1879, 0.4451, 0.9217], ["Al", 0.9537, 0.7721, 0.1511], ["O", 0.839, 0.6618, 0.6163], ["N", 0.8925, 0.3436, 0.0021], ["Al", 0.2325, 0.09, 0.5967], ["N", 0.4697, 0.3408, 0.0653], ["Al", 0.1144, 0.008, 0.0021], ["O", 0.6835, 0.6825, 0.0482], ["Al", 0.6067, 0.7961, 0.5361], ["Al", 0.338, 0.2854, 0.9946], ["Al", 0.7288, 0.578, 0.5563], ["Al", 0.4713, 0.1051, 0.3264], ["N", 0.2743, 0.8366, 0.7708], ["N", 0.6085, 0.6403, 0.5], ["O", 0.7592, 0.2808, 0.6305], ["O", 0.8363, 0.7006, 0.8444], ["O", 0.8737, 0.413, 0.2364], ["Al", 0.3504, 0.8541, 0.927], ["N", 0.9832, 0.05, 0.3898], ["Si", 0.3889, 0.4488, 0.376], ["O", 0.1403, 0.184, 0.5481], ["Al", 0.2071, 0.7031, 0.827], ["Al", 0.9657, 0.9801, 0.6244], ["Si", 0.5796, 0.2853, 0.3556]]}, "run_times": ["r²SCAN and HSE06 on the channel's crystal in our DFT code (4 atoms): 11 s on 16 vCPUs (Intel Xeon).", "melt, quench and vibrations of the glass with PET-MAD, 6 runs (125 atoms): 2,082 to 2,630 s each on 4 vCPUs (AMD EPYC).", "r²SCAN relaxation of the glass in our DFT code, 6 runs (125 atoms): 127 to 784 s each on 16 vCPUs (Intel Xeon).", "levels of the glass in our DFT code, once with HSE06 and twice with dielectric-dependent PBE0, 6 runs (125 atoms): 215 to 430 s each on 16 vCPUs (Intel Xeon).", "melt and quench of the insulator on the channel with PET-MAD, 10 runs (311 atoms): 1,290 to 1,848 s each on 16 vCPUs (AMD EPYC).", "r²SCAN relaxation of the stack in our DFT code, 10 runs (401 atoms): 410 to 2,162 s each on 16 vCPUs (AMD EPYC, Intel Xeon)."]}